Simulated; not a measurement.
{"formula": "Ca2Nb2O7", "space_group": "Fd-3m", "property": "quasiparticle band gap", "method": {"name": "G₀W₀ from r²SCAN, without phonons or spin–orbit coupling, but for the values that name the coupling", "program": "dft", "known_error": "In our tests on 47 oxides of early transition metals, G₀W₀ from r²SCAN was nearly always too wide: by 0.3 eV on average against ten band gaps, and by 1.2 against 37 edges of absorption. With Ti, V or Cr that is probably partly because our basis is incomplete."}, "notes": ["For the gap with spin–orbit coupling, each band edge is moved as the coupling moves it in r²SCAN.", "Excitons absorb light below this gap: by some tens of meV in a covalent semiconductor, by up to several tenths of an eV in an oxide, and by 1 to 4 eV where molecular ions or separate groups, such as NO₂⁻ or VO₄³⁻, hold them.", "The DFT code gives the quasiparticle levels, and our own scripts extrapolate them in plane waves and k-points and interpolate them onto a denser mesh of k-points.", "The remaining notes are on the crystal's structure and ground state.", "A real form can lie above another if it is made at high pressure or temperature. DFT can also misrank two forms, as r²SCAN puts rutile above anatase, and hcp Co above bcc."], "values": {"band_gap_eV": 3.62, "gap_type": "direct", "valence_top_at": "Γ", "conduction_bottom_at": "Γ", "least_direct_gap_eV": 3.62, "numerical_error_eV": 0.07, "quasiparticle_weight_at_valence_top": 0.75, "quasiparticle_weight_at_conduction_bottom": 0.78, "gap_between_the_same_states_in_r²SCAN_eV": 1.98, "gap_between_the_same_states_with_bare_exchange_eV": 12.8, "band_gap_with_spin_orbit_eV": 3.61, "least_direct_gap_with_spin_orbit_eV": 3.61}, "measured": ["Measured on Ca2Nb2O7 (phase not stated): band gap 4.3 eV (powder)."], "structure": {"origin_choice": 2, "cell": {"a": 10.435}, "sites": [["Ca", "16c", 0, 0, 0], ["Nb", "16d", 0.5, 0.5, 0.5], ["O", "8a", 0.125, 0.125, 0.125], ["O", "48f", 0.4325, 0.125, 0.125]], "relaxed_in": "r²SCAN", "starting_structure": "a calculated one from the Materials Project"}, "ground_state": {"method": "r²SCAN", "program": "dft", "energy_above_hull_meV_per_atom": 40, "band_gap_eV": 1.98, "magnetic_order": "none"}, "notes_on_the_results": {"notes": ["On 16 k-points, with the screening and the empty bands cut off at 100 eV, G₀W₀'s gap is an unconverged 3.44 eV. Extrapolating the mesh, from 8 and 16 points, changes that by +0.04 eV. Extrapolating the basis, by runs with harder PAW files and cutoffs of up to 260 eV on a coarser mesh, and by a remainder that is fitted to higher cutoffs in small cells, changes it by +0.13 eV. The numerical error is about ±0.07 eV, mostly from the basis.", "Spin–orbit coupling changes r²SCAN's gap by under 0.02 eV.", "The remaining notes are on the crystal's structure and ground state.", "The crystal lies 40 meV per atom above another structure of this formula, in space group Pna2_1."]}, "run_times": {"this_property": ["G₀W₀@r²SCAN quasiparticle energies with their ground state, 5 runs (22 atoms): from 19 s (2×2×2 k-mesh, 733 bands, 100 eV screening cutoff) to 51 s (4 k-points, 1,455 bands, 165 eV screening cutoff) on 4 vCPUs, summing to 2.5 min.", "G₀W₀@r²SCAN quasiparticle energies with their ground state (22 atoms, 4 k-points, 2,792 bands, 260 eV screening cutoff): 31 s on 16 vCPUs (AMD EPYC).", "r²SCAN single point with band energies (22 atoms, 3×3×3 k-mesh, bands at 1 k-point): 4 s on 4 vCPUs (Intel Xeon 6975P-C).", "r²SCAN+SOC single point with band energies (22 atoms, 3×3×3 k-mesh, with a search for the band edges over many further k-points): 11 s on 16 vCPUs (AMD EPYC).", "Together these used 22 vCPU-minutes."]}}